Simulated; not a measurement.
{"material": "amorphous SiO₂/largely crystalline HfO₂ with an oxide layer of 75% Ca and 25% Zr", "family": "dipole layers between amorphous silica and largely crystalline hafnia", "design": {"dopant": "Ca", "codopant": "Zr", "share": 25}, "added_cations_1e14_per_cm2": {"Ca": 5.44, "Zr": 1.81}, "method": "Learned potentials made this structure. NEP89 quenched the two films, and PET-MAD relaxed them, and then, with every mass set to 25 u, melted the middle of the stack at 5000 K, held it at 3200 K for 4.5 ps, cooled it to 1400 K in 9 ps and then to 100 K, and relaxed it. r²SCAN at 500 eV (PAW, Γ point, dipole correction) then relaxed it for up to 12 steps, towards 0.12 eV/Å. Atoms tagged 0 stayed where the potentials put them, and those tagged 2 moved as one body. The undoped stacks' and crystalline oxides' values were calculated beforehand in the DFT code, with the same PAW files. A threshold shift is the vacuum step of a blank, which is the same stack with a layer of HfO₂, less this stack's.", "check_against_measurements": "This method missed its check: for six elements, differences between mean shifts were 0.32 V off, where 0.25 was allowed and predicting no change gives 0.44. That supports a large change's direction, and not its size. The other quantities are unchecked. No measured shift was compared for Ca. No measured shift was compared for Zr.", "limits": "There is no silicon channel, gate metal or fixed charge, and the layer was put at the interface by hand. The potentials have no explicit long-range electrostatics. PET-MAD's energies favour large dipoles more than r²SCAN's do, so it probably exaggerates differences between layers. The slab's free faces can set its gap. The melt's height is fixed by an assumed volume for each oxide, which the added thickness mostly repeats.", "note": "This is one small glass. Its step scatters from glass to glass by 0.6 to 1.2 V, depending on the layer, so only the mean of many is a prediction. A state's shares are as the DFT code divides it among the atoms, and another division would give other shares.", "zero_of_the_shifts": "The blank only adds HfO₂ to HfO₂, which should shift nothing, yet its vacuum step lies 0.26 ± 0.05 V from that of the stack with no layer, for an unknown cause. So the zero of these shifts is unsure by about that much, and those from the blank were mostly more negative than the measured ones.", "threshold_shift_of_all_cells_V": {"mean": -0.646, "standard_error": 0.07, "cells": 127, "mean_from_the_stack_with_no_layer": -0.382}, "r2SCAN": {"vacuum_step_hafnia_less_silica_eV": -1.144, "slab_gap_eV": 4.163, "highest_filled_state_shares": {"O": 0.94, "Si": 0.0, "Hf": 0.05, "Ca": 0.01, "Zr": 0.01}, "lowest_empty_state_shares": {"O": 0.37, "Si": 0.01, "Hf": 0.41, "Ca": 0.01, "Zr": 0.22}, "threshold_shift_V": -0.647, "largest_force_left_eV_per_angstrom": 0.116, "dopants": {"Ca": {"effective_coordination_number": 5.28, "oxygen_bond_angstrom": 2.325, "share_of_its_oxygens_on_Si": 0.54, "share_of_its_oxygens_on_Hf": 0.61}, "Zr": {"effective_coordination_number": 4.58, "oxygen_bond_angstrom": 2.048, "share_of_its_oxygens_on_Si": 0.12, "share_of_its_oxygens_on_Hf": 0.75}}, "Si_O_Si_bridges": 41, "oxygens_on_one_Si": 15, "O_O_bonds": 0}, "structure_from_the_learned_potentials": {"cell_angstrom": [10.5, 10.5, 29.0], "elements": "O O Si O Si O Si O O O O Si O Si O O Si O O O O O O Si O O O O Si O O O Si Si Si O O Si O O Si O Si O O Si Si O O Si O Si Si O Si Si O O O O O O O O O O O Si O O Si Si Hf O O Hf O Hf Hf O O O O O O Hf O Hf O O O O O Hf Hf O Hf Hf O O Hf Hf O O Hf Hf Hf O O Hf O Hf O O O O O O Hf Hf O O O Hf O Hf O O O O O O O O O O O O Hf O O O Hf Hf O O O O Ca O Ca Ca Ca Zr O O O Ca Zr Ca O O", "tags": "111000110001001010101111110011110111101001001100010100001011100110110101222222112212222211212222122111211211212111222212121211211121111121121121111111111111111111", "positions_angstrom": [[6.735, 2.809, 10.503], [6.381, 6.391, 12.674], [1.092, 5.654, 10.59], [10.055, 2.446, 9.182], [4.059, 4.326, 6.232], [10.076, 6.903, 8.024], [4.837, 7.038, 12.981], [8.009, 1.327, 15.894], [9.13, 8.247, 6.146], [6.52, 6.773, 7.987], [8.006, 0.011, 6.078], [4.144, 8.194, 10.259], [5.602, 4.932, 6.166], [1.937, 6.441, 5.924], [3.832, 6.95, 9.246], [5.473, 0.71, 6.815], [7.71, 5.661, 12.083], [7.048, 4.171, 8.219], [8.271, 4.417, 12.932], [9.766, 10.467, 7.93], [10.275, 8.857, 11.078], [5.756, 8.279, 10.209], [3.447, 9.602, 9.821], [3.324, 0.761, 9.706], [4.995, 4.697, 9.813], [8.966, 6.674, 11.996], [3.003, 5.303, 5.386], [2.064, 6.485, 7.55], [9.646, 10.191, 11.881], [4.935, 3.302, 12.38], [0.6, 3.964, 7.155], [4.044, 5.779, 13.479], [3.913, 1.186, 6.659], [8.901, 8.029, 11.141], [6.52, 4.213, 9.746], [5.212, 8.192, 14.073], [2.492, 4.87, 10.15], [9.46, 9.825, 6.44], [7.425, 5.264, 10.546], [7.665, 1.368, 8.272], [1.809, 9.397, 6.182], [8.226, 7.765, 9.721], [6.841, 5.403, 7.164], [6.835, 9.361, 8.191], [1.244, 7.146, 9.959], [0.092, 3.802, 8.566], [6.793, 7.977, 9.046], [0.389, 10.054, 5.656], [3.007, 0.001, 5.949], [4.492, 10.24, 18.38], [3.948, 2.685, 5.94], [3.681, 5.324, 9.108], [1.074, 7.456, 8.385], [0.328, 6.162, 5.619], [9.141, 1.09, 8.946], [9.542, 6.713, 6.497], [2.983, 0.553, 18.145], [3.537, 4.511, 7.713], [4.658, 1.349, 10.402], [2.526, 1.846, 13.334], [10.437, 4.838, 9.776], [3.166, 1.264, 8.104], [1.465, 8.93, 7.745], [0.372, 2.777, 12.195], [3.954, 7.769, 11.804], [2.218, 7.992, 5.42], [9.117, 0.637, 10.545], [5.567, 2.115, 11.526], [8.254, 5.712, 6.384], [2.116, 1.37, 10.629], [6.946, 0.243, 7.321], [1.433, 1.55, 12.146], [9.798, 8.81, 23.176], [2.794, 2.312, 21.607], [8.043, 4.716, 23.603], [8.046, 0.902, 22.088], [9.792, 2.315, 21.605], [4.545, 0.902, 22.091], [8.339, 3.323, 16.563], [7.515, 4.794, 15.715], [2.794, 7.56, 21.591], [1.046, 9.954, 23.608], [8.292, 8.943, 18.806], [8.049, 9.959, 23.609], [9.796, 5.033, 21.788], [6.296, 8.811, 23.18], [6.294, 10.287, 21.799], [1.047, 6.148, 22.071], [6.525, 7.199, 17.567], [9.831, 2.939, 15.016], [4.542, 9.958, 23.614], [1.107, 3.574, 19.79], [9.801, 7.561, 21.588], [2.796, 3.566, 23.189], [6.295, 3.569, 23.184], [8.043, 2.273, 23.56], [2.772, 2.322, 19.393], [9.794, 3.567, 23.187], [9.797, 10.287, 21.792], [8.029, 6.51, 19.989], [7.947, 10.214, 17.297], [9.835, 0.904, 15.043], [4.547, 2.271, 23.564], [4.234, 9.241, 17.026], [6.249, 7.488, 19.492], [1.046, 0.901, 22.087], [9.882, 2.341, 19.508], [0.911, 6.31, 19.951], [1.045, 7.512, 23.547], [9.733, 7.595, 19.421], [1.046, 4.71, 23.604], [10.393, 4.615, 13.755], [1.731, 4.163, 14.549], [2.247, 3.299, 17.485], [6.296, 5.034, 21.783], [8.048, 7.518, 23.542], [6.291, 2.313, 21.604], [2.797, 5.031, 21.79], [0.872, 5.031, 18.358], [8.046, 6.151, 22.069], [4.264, 3.258, 15.783], [4.547, 4.715, 23.605], [9.764, 9.761, 16.303], [2.795, 8.809, 23.179], [9.655, 1.038, 17.979], [5.345, 7.908, 16.128], [1.041, 2.268, 23.561], [5.986, 0.487, 18.054], [8.988, 0.501, 13.274], [8.035, 1.46, 19.985], [6.298, 7.564, 21.59], [4.782, 9.01, 19.426], [1.238, 0.948, 15.901], [2.594, 5.884, 17.797], [4.472, 3.432, 19.041], [8.164, 9.164, 12.041], [4.549, 7.517, 23.542], [7.089, 9.075, 15.862], [6.178, 2.136, 19.422], [2.795, 10.285, 21.795], [4.736, 6.3, 19.867], [4.464, 1.044, 19.961], [4.546, 6.15, 22.07], [0.88, 0.002, 17.787], [6.982, 3.168, 18.001], [9.946, 6.413, 17.853], [0.998, 1.04, 19.745], [0.671, 0.155, 12.448], [8.545, 6.843, 16.18], [0.825, 8.813, 18.73], [2.924, 4.202, 12.478], [5.683, 4.437, 14.362], [8.518, 2.397, 11.982], [4.068, 4.614, 17.354], [10.016, 6.065, 14.821], [9.737, 3.727, 18.002], [0.968, 5.513, 12.156], [2.843, 7.612, 19.332], [2.439, 2.566, 15.338], [6.812, 9.931, 13.654], [4.791, 5.976, 16.096], [6.461, 1.189, 12.451]]}, "structure_after_r2SCAN": {"cell_angstrom": [10.5, 10.5, 29.0], "elements": "O O Si O Si O Si O O O O Si O Si O O Si O O O O O O Si O O O O Si O O O Si Si Si O O Si O O Si O Si O O Si Si O O Si O Si Si O Si Si O O O O O O O O O O O Si O O Si Si Hf O O Hf O Hf Hf O O O O O O Hf O Hf O O O O O Hf Hf O Hf Hf O O Hf Hf O O Hf Hf Hf O O Hf O Hf O O O O O O Hf Hf O O O Hf O Hf O O O O O O O O O O O O Hf O O O Hf Hf O O O O Ca O Ca Ca Ca Zr O O O Ca Zr Ca O O", "tags": "111000110001001010101111110011110111101001001100010100001011100110110101222222112212222211212222122111211211212111222212121211211121111121121121111111111111111111", "positions_angstrom": [[6.705, 2.811, 10.489], [6.307, 6.318, 12.641], [1.083, 5.666, 10.58], [10.055, 2.446, 9.182], [4.059, 4.326, 6.232], [10.076, 6.903, 8.024], [4.767, 6.995, 12.916], [7.858, 1.307, 15.802], [9.13, 8.247, 6.146], [6.52, 6.773, 7.987], [8.006, 0.011, 6.078], [4.131, 8.186, 10.219], [5.602, 4.932, 6.166], [1.937, 6.441, 5.924], [3.835, 6.953, 9.194], [5.473, 0.71, 6.815], [7.669, 5.635, 12.076], [7.048, 4.171, 8.219], [8.257, 4.387, 12.898], [9.766, 10.467, 7.93], [10.239, 8.824, 11.1], [5.746, 8.268, 10.204], [3.446, 9.593, 9.78], [3.303, 0.744, 9.689], [4.99, 4.708, 9.81], [8.9, 6.68, 12.043], [3.003, 5.303, 5.386], [2.064, 6.485, 7.55], [9.601, 10.173, 11.866], [4.885, 3.29, 12.348], [0.66, 3.938, 7.162], [3.949, 5.753, 13.415], [3.913, 1.186, 6.659], [8.857, 8.013, 11.159], [6.51, 4.22, 9.738], [5.15, 8.155, 13.992], [2.485, 4.888, 10.142], [9.46, 9.825, 6.44], [7.431, 5.26, 10.528], [7.665, 1.368, 8.272], [1.809, 9.397, 6.182], [8.22, 7.745, 9.721], [6.841, 5.403, 7.164], [6.835, 9.361, 8.191], [1.244, 7.159, 9.959], [0.11, 3.792, 8.558], [6.793, 7.977, 9.046], [0.389, 10.054, 5.656], [3.007, 0.001, 5.949], [4.332, 10.191, 18.283], [3.948, 2.685, 5.94], [3.679, 5.33, 9.102], [1.074, 7.456, 8.385], [0.328, 6.162, 5.619], [9.141, 1.09, 8.946], [9.542, 6.713, 6.497], [2.826, 0.491, 18.026], [3.537, 4.511, 7.713], [4.632, 1.349, 10.372], [2.511, 1.788, 13.296], [10.441, 4.85, 9.747], [3.166, 1.264, 8.104], [1.465, 8.93, 7.745], [0.365, 2.746, 12.161], [3.896, 7.736, 11.743], [2.218, 7.992, 5.42], [9.11, 0.623, 10.529], [5.531, 2.114, 11.495], [8.254, 5.712, 6.384], [2.078, 1.316, 10.603], [6.946, 0.243, 7.321], [1.407, 1.501, 12.123], [9.622, 8.754, 23.043], [2.618, 2.257, 21.474], [7.867, 4.661, 23.47], [7.87, 0.847, 21.955], [9.616, 2.259, 21.472], [4.369, 0.847, 21.958], [8.172, 3.315, 16.459], [7.426, 4.81, 15.588], [2.618, 7.505, 21.458], [0.87, 9.899, 23.475], [8.13, 8.93, 18.73], [7.873, 9.903, 23.476], [9.62, 4.977, 21.655], [6.12, 8.756, 23.047], [6.118, 10.232, 21.666], [0.871, 6.092, 21.938], [6.426, 7.18, 17.454], [9.712, 2.922, 14.962], [4.366, 9.902, 23.481], [0.934, 3.527, 19.668], [9.625, 7.505, 21.455], [2.62, 3.51, 23.056], [6.119, 3.513, 23.051], [7.867, 2.217, 23.427], [2.598, 2.273, 19.278], [9.618, 3.511, 23.054], [9.621, 10.231, 21.66], [7.863, 6.448, 19.862], [7.785, 10.212, 17.232], [9.72, 0.887, 15.011], [4.371, 2.215, 23.431], [4.089, 9.178, 16.926], [6.098, 7.431, 19.366], [0.87, 0.846, 21.954], [9.719, 2.302, 19.384], [0.737, 6.261, 19.826], [0.87, 7.456, 23.414], [9.56, 7.553, 19.306], [0.87, 4.655, 23.472], [10.347, 4.599, 13.741], [1.666, 4.083, 14.508], [2.111, 3.236, 17.398], [6.12, 4.978, 21.65], [7.872, 7.463, 23.409], [6.115, 2.258, 21.471], [2.621, 4.975, 21.658], [0.693, 4.995, 18.241], [7.87, 6.096, 21.936], [4.177, 3.21, 15.749], [4.371, 4.659, 23.472], [9.613, 9.714, 16.227], [2.619, 8.754, 23.046], [9.518, 1.03, 17.829], [5.226, 7.865, 16.04], [0.865, 2.212, 23.428], [5.81, 0.452, 17.923], [8.931, 0.491, 13.231], [7.859, 1.41, 19.824], [6.122, 7.508, 21.457], [4.632, 8.96, 19.323], [1.12, 0.892, 15.816], [2.416, 5.83, 17.682], [4.29, 3.391, 18.988], [8.104, 9.168, 12.01], [4.373, 7.462, 23.409], [6.962, 9.063, 15.798], [5.998, 2.101, 19.284], [2.62, 10.23, 21.662], [4.577, 6.238, 19.696], [4.303, 0.976, 19.824], [4.37, 6.094, 21.937], [0.729, -0.063, 17.684], [6.749, 3.138, 17.836], [9.779, 6.386, 17.74], [0.829, 0.99, 19.619], [0.621, 0.128, 12.445], [8.458, 6.89, 16.035], [0.663, 8.758, 18.626], [2.85, 4.138, 12.45], [5.558, 4.415, 14.33], [8.485, 2.376, 11.962], [3.928, 4.587, 17.304], [10.019, 6.046, 14.818], [9.53, 3.713, 17.92], [0.92, 5.5, 12.138], [2.679, 7.564, 19.198], [2.371, 2.49, 15.308], [6.73, 9.941, 13.63], [4.673, 5.933, 16.043], [6.428, 1.187, 12.414]]}, "run_times": ["melt and quench of 2 cells with the learned potential PET-MAD, 64 runs (162 atoms): 1,955 to 5,903 s each on 4 vCPUs (AMD EPYC, Intel Xeon).", "r²SCAN relaxation, 127 runs (162 atoms): 81 to 926 s each on 16 vCPUs (AMD EPYC, Intel Xeon).", "HSE06 single point, 4 runs (162 atoms): 489 to 983 s each on 16 vCPUs (AMD EPYC, Intel Xeon)."]}